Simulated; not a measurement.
{"formula": "SrCoPuO5", "space_group": "C2/c", "property": "effective masses", "method": {"name": "r²SCAN+U without spin–orbit coupling or phonons, as the bare bands' conductivity masses, averaged over each edge's carriers at 300 K", "program": "The DFT code and BoltzTraP2 26.3.1"}, "notes": ["A carrier's mass is the harmonic mean over directions.", "The distance to the next band is the least at one k-point, among the states within 0.1 eV of the edge.", "A density-of-states mass is that of one band with both spins which would hold as many carriers.", "The moments are held in their order, which a real crystal may have lost at 300 K. Another order, even of nearly the same energy, can halve or double a heavy mass.", "These masses can depend strongly on the U, and with the same U two codes differed by a quarter in one of our tests. Real carriers in such a crystal may hop as small polarons, which are left out.", "In reality an actinide's 5f bands are much changed by spin–orbit coupling and by correlation, which are left out, so the figures for any edge that is made of them are only a rough guide.", "Coordinates of k are in the reciprocal axes of the conventional cell.", "The remaining notes are on the crystal's structure and ground state.", "A partly filled 5f shell has several states in r²SCAN, and a calculation can end in one that is up to 0.1 eV per atom above the lowest, with another gap and another ranking of the magnetic orders.", "r²SCAN puts the filled 5f levels of plutonium too high and the empty ones too low, so the real gap may be much wider than r²SCAN's, as it was by 1.5 to 2 eV in our tests of three dioxides.", "r²SCAN+U can choose the wrong magnetic order, or give one to a crystal that really has none."], "caution": "Some of these results are doubtful; see the notes after them.", "values": {"electron_mass_mₑ": 4.0, "electron_masses_by_direction_mₑ": {"at 3° from c": 3.0, "along b": 4.0, "at 3° from the normal to the bc plane": 6.3}, "electron_density_of_states_mass_mₑ": 2.2, "effective_density_of_conduction_states_at_300_K_per_cm3": 8.3e+19, "conduction_bottom_at": "Γ", "distance_to_the_next_conduction_band_of_its_spin_eV": 0.14, "distance_to_the_conduction_bottom_of_the_other_spin_eV": 0.69, "hole_mass_mₑ": 13, "hole_masses_by_direction_mₑ": {"along b": 8.5, "at 4° from a": 12, "at 4° from the normal to the ab plane": 33}, "hole_density_of_states_mass_mₑ": 11, "effective_density_of_valence_states_at_300_K_per_cm3": 9e+20, "valence_top_at": "zone-boundary point k = (0.5, 0.5, −0.5)", "distance_to_the_next_valence_band_of_its_spin_eV": 0.0, "distance_to_the_valence_top_of_the_other_spin_eV": 0.23}, "structure": {"cell": {"a": 7.042, "b": 9.592, "c": 7.931, "beta": 114.82}, "sites": [["Sr", "4e", 0, 0.3281, 0.25], ["Co", "4e", 0, 0.6884, 0.25], ["Pu", "4a", 0, 0, 0], ["O", "4e", 0, 0.0731, 0.25], ["O", "8f", 0.0991, 0.2007, 0.5991], ["O", "8f", 0.1975, 0.4498, 0.9091]], "relaxed_in": "r²SCAN+U (U = 2.3 eV on Co)", "starting_structure": "a calculated one from the Alexandria database"}, "ground_state": {"method": "r²SCAN+U", "program": "dft", "energy_above_hull_meV_per_atom": 111, "magnetic_order": "ferromagnetic"}, "notes_on_the_results": {"notes": ["HSE06 puts the valence top at Γ, so the holes' masses may differ from these.", "The gap of these bands, 0.71 eV, is well under HSE06's, 1.77, so their edges may be other states than the real ones, or have other shapes.", "The remaining notes are on the crystal's structure and ground state.", "The ground state's moments on plutonium are the spins alone, without the orbital moments that spin–orbit coupling brings. The real moments on plutonium, and their order, may be quite different, or they may vanish."], "on_the_method": {"known_error": "We have no test on magnets or on bands as narrow as its electrons' and holes', whose masses depend strongly on the functional and the U, and whose real carriers often hop as small polarons."}}, "run_times": {"this_property": ["r²SCAN+U single point with band energies, 5 runs (16 atoms, 160 k-points, spin-polarised): from 38 s (bands at 28 k-points) to 1.9 min (bands at 320 k-points) on 16 vCPUs (Intel Xeon), summing to 7.5 min.", "BoltzTraP2, band interpolation and Boltzmann transport (16 atoms, 8 bands, 359 irreducible k-points): 6 s on 4 vCPUs (AMD EPYC).", "Together these used 2.0 vCPU-hours."]}}